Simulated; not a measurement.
{"formula": "BaGa2Te4", "space_group": "Cccm", "property": "lattice thermal conductivity", "of": {"temperature_K": 300}, "method": {"name": "the phonons' Boltzmann equation with three-phonon, four-phonon and isotope scattering, and wave-like tunnelling between branches, on forces from r²SCAN+rVV10", "program": "The DFT code, phono3py 4.13 and FourPhonon 1.3, with our own scripts for the force constants", "known_error": "In our test of r²SCAN near 300 K on 44 crystals that are bonded in three dimensions, it lay typically 13% above single crystals' measured values and 50% above polycrystals', and one in ten was off by a factor of 2."}, "notes": ["The crystal is taken as perfectly ordered, and any mixing of its elements on one kind of site, as in a solid solution, would usually lower the conductivity, and greatly if their masses differ widely.", "The conductivity is a mean over directions, for the perfect lattice as it is at 0 K, whether or not that survives to this temperature.", "The force constants were fitted to the forces in 100 randomly displaced supercells, with Born charges found by perturbation theory with r²SCAN.", "The strongest bonds set the cubic forces' share, which says little of a loosely held atom.", "The carriers' medians are weighted by the heat that each mode carries, and that of the free path needn't be the product of the other two. These medians follow whichever modes still carry the heat, so more scattering can raise them.", "The carriers' speed along a direction is only its part that way, and the figures that name no direction are of the mean.", "Branches are counted from the lowest at each wavevector.", "The phonons' mesh has 550 wavevectors, and a listed mode's share of the heat is that of all its equivalent wavevectors together. The modes nearest Γ also stand for the longer waves that the mesh misses, so their shares, and those of the lowest frequencies, depend on the mesh.", "Tunnelling between branches is in the conductivity, and is left out of the shares of the heat and of the medians.", "An element's sites are numbered in the order in which the structure lists them.", "Wavevectors q are in the reciprocal axes of the conventional cell.", "The values leave out spin–orbit coupling.", "The remaining notes are on the crystal's structure and ground state.", "Without spin–orbit coupling, a narrow gap in r²SCAN+rVV10 of a compound of Sb, Te, Hg or Tl can be too wide as well as too narrow.", "With spin–orbit coupling a gap in r²SCAN+rVV10 is usually too narrow, so it needn't be nearer the real one than the gap without."], "values": {"conductivity_W_per_m_K": 1.8, "conductivity_by_axis_W_per_m_K": {"a": 2.7, "b": 1.5, "c": 1.2}, "isotopically_pure_conductivity_W_per_m_K": 1.8, "conductivity_in_100_nm_grains_W_per_m_K": 1.3, "conductivity_by_axis_within_one_100_nm_grain_W_per_m_K": {"a": 1.9, "b": 1.1, "c": 0.82}, "frequency_below_which_heat_is_carried_in_100_nm_grains_cm-1": {"50%": 37, "90%": 98}, "percent_of_heat_by_the_lowest_three_branches_in_100_nm_grains": 47, "lattice_thermal_diffusivity_mm2_per_s": 1.6, "isochoric_heat_capacity_MJ_per_m3_K": 1.15, "heat_carriers": {"median_free_path_nm": 29, "median_speed_km_per_s": 1.5, "median_lifetime_ps": 19, "percent_of_heat_capacity_that_carries_half_the_heat": 1.6}, "heat_carriers_along_the_best_direction": {"median_speed_km_per_s": 1.2, "median_lifetime_ps": 17, "percent_of_heat_capacity_that_carries_half_the_heat": 1.3}, "heat_carriers_along_the_worst_direction": {"median_speed_km_per_s": 1.0, "median_lifetime_ps": 25, "percent_of_heat_capacity_that_carries_half_the_heat": 0.47}, "frequency_below_which_heat_is_carried_cm-1": {"50%": 30, "90%": 86}, "percent_of_heat_by_frequency_cm-1": {"0 to 20": 28, "20 to 40": 37, "40 to 60": 15, "60 to 80": 7, "80 to 100": 5, "100 to 120": 1, "120 to 140": 1, "over 140": 5}, "percent_of_heat_by_branch": {"1": 19, "2": 21, "3": 19, "4": 5, "5": 5, "6": 2, "7 to 42": 29}, "modes_that_carry_the_most_heat": [{"branch": 3, "at": "q = (1/11, 0, 0)", "equivalent_wavevectors": 2, "frequency_cm-1": 15, "speed_km_per_s": 3.3, "lifetime_ps": 140, "percent_of_heat": 4.2}, {"branch": 3, "at": "q = (1/11, 0, 1/5)", "equivalent_wavevectors": 4, "frequency_cm-1": 20, "speed_km_per_s": 2.7, "lifetime_ps": 47, "percent_of_heat": 2.0}, {"branch": 2, "at": "q = (1/11, 0, 1/5)", "equivalent_wavevectors": 4, "frequency_cm-1": 13, "speed_km_per_s": 1.8, "lifetime_ps": 100, "percent_of_heat": 1.9}, {"branch": 3, "at": "q = (1/11, 1/5, 1/5)", "equivalent_wavevectors": 8, "frequency_cm-1": 25, "speed_km_per_s": 2.7, "lifetime_ps": 24, "percent_of_heat": 1.8}, {"branch": 2, "at": "q = (1/11, 1/5, 0)", "equivalent_wavevectors": 4, "frequency_cm-1": 13, "speed_km_per_s": 1.7, "lifetime_ps": 99, "percent_of_heat": 1.7}, {"branch": 2, "at": "q = (1/11, 1/5, 1/5)", "equivalent_wavevectors": 8, "frequency_cm-1": 16, "speed_km_per_s": 1.7, "lifetime_ps": 56, "percent_of_heat": 1.6}, {"branch": 1, "at": "q = (1/11, 0, 0)", "equivalent_wavevectors": 2, "frequency_cm-1": 7, "speed_km_per_s": 1.5, "lifetime_ps": 260, "percent_of_heat": 1.6}, {"branch": 3, "at": "q = (0, 0, 1/5)", "equivalent_wavevectors": 2, "frequency_cm-1": 15, "speed_km_per_s": 2.7, "lifetime_ps": 56, "percent_of_heat": 1.5}], "heat_capacity_weighted_anharmonic_linewidth_percent_of_frequency": 1.4, "cubic_forces_at_classical_thermal_displacements_percent_of_harmonic": 20, "four_phonon_percent_of_heat_carrying_phonons_scattering": 8, "tunnelling_percent_of_conductivity": 4}, "structure": {"cell": {"a": 6.743, "b": 12.023, "c": 12.06}, "sites": [["Ba", "4a", 0, 0, 0.25], ["Ga", "8l", 0.0007, 0.2551, 0], ["Te", "8k", 0.25, 0.25, 0.1686], ["Te", "8l", 0.2433, 0.9186, 0]], "relaxed_in": "r²SCAN+rVV10", "starting_structure": "a calculated one from the Alexandria database"}, "ground_state": {"method": "r²SCAN+rVV10", "program": "dft", "energy_above_hull_meV_per_atom": 0, "magnetic_order": "none"}, "notes_on_the_results": {"notes": ["The conductivity would be 9% higher without four-phonon scattering, and unchanged in the relaxation-time approximation.", "Our own correction for the longest sound waves, which phono3py's mesh samples poorly, gives 10% of the conductivity.", "The grains' walls are taken to scatter every phonon. The conductivity in grains includes 0.08 W/(m K) of tunnelling, which was calculated again with the walls' scattering added to the modes' widths. The values by axis within one grain include tunnelling.", "Tunnelling isn't calculated again for the mean values without four-phonon scattering and with one isotope of each element, but is held at 0.08 W/(m K).", "By the fitted force constants, the lowest optical mode at Γ is 29 cm⁻¹, with 55% of its kinetic energy on Ba and 45% on Te (24% on Te1 and 21% on Te2); and the lowest mode of the waves that double the cell, at q = (0, 0, 1/2), is 20 cm⁻¹, with 65% of its kinetic energy on Te (34% on Te1 and 31% on Te2), 19% on Ba and 16% on Ga. Under 40 cm⁻¹ the fit can be off by tens of cm⁻¹, and can hide a weak instability. A mode can be low because its atoms are heavy, so these shares needn't show which atom is held most loosely.", "A separate calculation of its harmonic spectrum, by frozen waves, found no imaginary mode at its own wavevectors."]}, "run_times": {"this_property": ["Drawing of randomly displaced supercells: 1 s on 4 vCPUs (AMD EPYC).", "r²SCAN+rVV10 single point, 104 runs: from 12 s (42 atoms, 6 k-points) to 52 s (70 atoms, 2×2×2 k-mesh) on 16 vCPUs (AMD EPYC), summing to 37 min.", "r²SCAN DFPT permittivity and Born charges with their ground state (14 atoms, 48 k-points, 196-point k-mesh for the density and further k-points of its own for the field's response): 2.2 min on 16 vCPUs (AMD EPYC).", "phono3py and FourPhonon, phonon Boltzmann transport with three-phonon scattering and randomly sampled four-phonon processes, after a fit of force constants to given forces (14 atoms, 550 three-phonon q-points): 4.9 min on 16 vCPUs (AMD EPYC).", "Together these used 12 vCPU-hours."]}}